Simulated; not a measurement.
{"material": "amorphous Zr₅₅Ta₃₁Nb₇Ti₇ oxide", "family": "optical oxide films and glasses", "design": {"base": "Zr", "second": "Ti", "second_percent": 7, "third": "Nb", "third_percent": 7, "fourth": "Ta", "fourth_percent": 31}, "nominal_atomic_percent": {"Nb": 2.19, "O": 68.65, "Ta": 9.72, "Ti": 2.19, "Zr": 17.24}, "method": "One cell of this glass, which learned potentials quenched from the melt and DFT then relaxed. One cell's values scatter about the glass's. Springs kept the hot anions from pairing. So fast a quench leaves more disorder than a real glass has, and the composition may really crystallise or unmix. VASP then calculated the cells in r²SCAN+rVV10 at one k-point, without spin. A learned potential proposes how the ions follow a strain or a field, and directions in which it slides are pinned. That can leave one cell's modulus a fifth too high. The moduli are Voigt's averages, an upper bound. Neighbours are counted within 1.32 times the cation's usual distance to its three nearest anions, and their means are over the cations. The mean bond length averages each kind of bond's median. The formation energy is from the elements' crystals and molecules, with no correction. The electrons' responses are plain r²SCAN's. The spectrum is of independent electrons on a finer mesh, with the empty bands raised by HSE06's shift. Tauc's line is fitted where α is 30,000 to 200,000 per cm, and no gap is given where it ends well below the cells' lowest transitions. The index is at 633 nm, from ε∞ in a finite field, with that spectrum's dispersion.", "check_against_measurements": {"summary": "Against measurements on dense films and bulk glasses of oxides and oxynitrides, this method's mean error, and its root-mean-square error in a change, were: density 1% low and 5% (45 cases); Young's modulus 18% low and 21% (29 cases); index 1% high and 3% (34 cases); dielectric constant κ 3% low and 37% (76 cases); Tauc gap 13% low and 23% (31 cases, and 1 with no value). Over amorphous materials of all sorts, they were 1% high and 2% for 50 bond lengths, and 1% high and 13% for 53 coordination numbers. No formation energy or thermal conductivity was compared.", "properties": {"density": {"bar": "met", "least_change_taken_as_resolved": "12%"}, "Young's modulus": {"bar": "missed, with an error in a change of 21% (23% among films), against a bar of 11% and 64% for predicting no change", "least_change_taken_as_resolved": "26%"}, "refractive index": {"bar": "missed, with an error in a change of 4.1% among films, against a bar of 3.5% and 19% for predicting no change", "least_change_taken_as_resolved": "7%"}, "dielectric constant κ": {"bar": "missed, with an error in a change of 37% (45% among films), against a bar of 15% and 90% for predicting no change", "least_change_taken_as_resolved": "57%"}, "Tauc gap": {"bar": "missed, with an error in a change of 23%, against a bar of 9% and 39% for predicting no change", "least_change_taken_as_resolved": "26%"}, "mean bond length": {"bar": "missed, with an error in a change of 2.7% among films, against a bar of 2% and 22% for predicting no change", "least_change_taken_as_resolved": "4%"}, "mean coordination number": {"bar": "missed, with an error in a change of 13% (15% among films), against a bar of 10% and 69% for predicting no change", "least_change_taken_as_resolved": "17%"}}}, "known_limit": "In the comparison with measurements, five of nine films with much La or Zr had a calculated κ of 1.6 to 1.8 times the measured one, though two of LaLuO₃ had a third too little. So a rise in κ that comes from adding either may not be real.", "atoms_in_the_cell": {"Nb": 2, "O": 70, "Ta": 10, "Ti": 3, "Zr": 17}, "density_g_per_cm3": 6.124, "youngs_modulus_gpa": 122.314, "mean_coordination": 6.188, "mean_bond_length_angstrom": 2.071, "formation_energy_ev_per_atom": -3.347, "bulk_modulus_gpa": 98.743, "shear_modulus_gpa": 47.278, "failures": [], "structure_from_the_learned_potential": {"cubic_cell_side_angstrom": 10.961, "positions_angstrom": {"Nb": [[1.221, 0.352, 6.638], [8.82, 3.046, 3.995]], "O": [[8.257, 5.743, 7.22], [10.933, 5.42, 1.327], [7.229, 10.575, 5.394], [9.792, 8.6, 10.807], [4.322, 2.626, 4.013], [7.026, 7.713, 3.986], [1.926, 2.52, 8.769], [6.26, 4.787, 9.703], [2.785, 0.007, 9.67], [7.08, 2.405, 4.658], [9.141, 4.657, 3.196], [9.153, 8.699, 5.259], [3.005, 0.038, 6.609], [1.19, 3.283, 0.231], [3.659, 2.714, 6.278], [3.265, 1.815, 0.466], [8.099, 2.11, 8.62], [2.878, 5.541, 0.937], [5.352, 0.886, 6.134], [5.354, 0.55, 3.068], [0.252, 10.387, 5.288], [6.595, 3.286, 7.065], [0.807, 5.606, 9.614], [10.26, 2.001, 10.067], [4.371, 6.673, 3.362], [4.377, 4.986, 7.229], [1.981, 8.199, 10.438], [6.688, 0.025, 8.04], [2.857, 6.945, 8.359], [4.64, 2.066, 8.808], [4.793, 8.836, 2.159], [6.518, 5.74, 5.265], [6.056, 4.343, 3.369], [4.458, 9.101, 8.184], [9.081, 5.911, 9.742], [2.165, 3.379, 2.833], [7.892, 2.381, 2.082], [0.357, 2.132, 6.631], [6.159, 6.247, 1.301], [4.757, 9.544, 4.824], [9.72, 8.065, 7.724], [0.672, 4.462, 4.597], [4.731, 3.733, 1.214], [10.47, 9.969, 2.901], [9.816, 6.367, 5.227], [6.095, 1.624, 0.318], [10.05, 1.567, 3.833], [0.314, 0.42, 8.444], [10.071, 3.873, 8.261], [5.129, 10.17, 10.61], [1.223, 9.291, 7.288], [2.587, 10.281, 3.545], [6.908, 8.148, 6.821], [8.982, 0.042, 0.499], [1.886, 4.31, 6.828], [4.447, 6.994, 10.461], [3.521, 4.964, 4.911], [1.141, 7.61, 3.986], [3.284, 7.595, 5.719], [1.929, 1.498, 4.736], [3.541, 4.58, 9.726], [8.523, 3.729, 10.657], [0.952, 6.533, 6.67], [9.529, 7.624, 2.381], [8.106, 10.503, 2.986], [7.294, 8.881, 1.46], [0.956, 0.644, 1.246], [9.035, 0.912, 6.609], [9.234, 3.599, 5.709], [7.168, 8.109, 9.741]], "Ta": [[7.904, 7.02, 5.768], [9.161, 9.375, 1.573], [4.51, 0.946, 10.323], [2.371, 6.394, 10.16], [5.079, 5.246, 0.06], [7.093, 1.357, 6.806], [3.401, 3.406, 8.099], [10.037, 1.915, 8.08], [2.347, 3.522, 4.82], [8.949, 7.727, 9.391]], "Ti": [[6.037, 6.213, 3.268], [2.919, 6.111, 6.647], [2.708, 3.673, 1.192]], "Zr": [[6.276, 9.64, 3.301], [1.274, 1.32, 10.381], [0.884, 0.42, 3.144], [5.726, 8.405, 0.289], [8.162, 1.78, 0.135], [2.62, 9.118, 8.718], [10.608, 6.194, 3.113], [10.462, 4.439, 10.663], [9.115, 10.644, 4.721], [5.411, 3.96, 5.442], [3.207, 8.276, 3.832], [0.087, 8.174, 5.914], [7.869, 4.324, 8.603], [5.655, 9.699, 6.785], [10.758, 4.838, 6.443], [5.885, 2.45, 2.501], [3.93, 0.676, 4.694]]}}, "structure_relaxed_by_dft": {"cubic_cell_side_angstrom": 10.925, "positions_angstrom": {"Nb": [[1.228, 0.364, 6.626], [8.778, 3.058, 3.967]], "O": [[8.221, 5.746, 7.223], [0.039, 5.417, 1.312], [7.208, 10.538, 5.403], [9.742, 8.559, 10.74], [4.291, 2.633, 3.976], [7.025, 7.691, 3.982], [1.929, 2.466, 8.722], [6.201, 4.753, 9.662], [2.793, 0.0, 9.636], [7.058, 2.377, 4.654], [9.104, 4.67, 3.164], [9.133, 8.684, 5.224], [3.009, 0.019, 6.622], [1.18, 3.264, 0.202], [3.659, 2.698, 6.232], [3.253, 1.822, 0.46], [8.06, 2.096, 8.613], [2.872, 5.508, 0.944], [5.329, 0.87, 6.134], [5.34, 0.545, 3.067], [0.256, 10.374, 5.267], [6.58, 3.276, 7.033], [0.768, 5.596, 9.52], [10.215, 2.004, 10.056], [4.414, 6.64, 3.372], [4.381, 4.974, 7.197], [1.927, 8.171, 10.413], [6.661, 0.01, 8.05], [2.837, 6.917, 8.347], [4.645, 2.068, 8.751], [4.742, 8.8, 2.156], [6.541, 5.703, 5.241], [6.091, 4.315, 3.345], [4.47, 9.043, 8.221], [9.031, 5.891, 9.718], [2.102, 3.272, 2.818], [7.875, 2.368, 2.08], [0.345, 2.145, 6.624], [6.154, 6.228, 1.271], [4.743, 9.513, 4.816], [9.688, 8.025, 7.656], [0.675, 4.454, 4.584], [4.685, 3.733, 1.238], [10.429, 9.965, 2.891], [9.801, 6.348, 5.217], [6.067, 1.656, 0.321], [10.021, 1.587, 3.83], [0.29, 0.396, 8.424], [10.018, 3.861, 8.252], [5.137, 10.162, 10.612], [1.215, 9.266, 7.262], [2.588, 10.259, 3.551], [6.89, 8.13, 6.806], [8.964, 0.031, 0.48], [1.897, 4.287, 6.829], [4.391, 6.972, 10.44], [3.497, 4.973, 4.883], [1.159, 7.584, 3.962], [3.292, 7.603, 5.72], [1.916, 1.481, 4.769], [3.495, 4.56, 9.692], [8.488, 3.73, 10.637], [0.977, 6.505, 6.619], [9.513, 7.601, 2.363], [8.074, 10.465, 2.977], [7.252, 8.85, 1.455], [0.974, 0.607, 1.233], [9.006, 0.922, 6.595], [9.193, 3.614, 5.687], [7.11, 8.076, 9.68]], "Ta": [[7.909, 7.013, 5.756], [9.126, 9.343, 1.562], [4.496, 0.951, 10.272], [2.325, 6.365, 10.136], [5.036, 5.229, 0.072], [7.066, 1.346, 6.802], [3.393, 3.401, 8.061], [9.997, 1.907, 8.073], [2.352, 3.505, 4.785], [8.893, 7.699, 9.324]], "Ti": [[6.074, 6.191, 3.239], [2.921, 6.109, 6.616], [2.672, 3.641, 1.189]], "Zr": [[6.248, 9.603, 3.291], [1.267, 1.295, 10.344], [0.889, 0.433, 3.141], [5.696, 8.373, 0.265], [8.138, 1.774, 0.122], [2.612, 9.074, 8.695], [10.603, 6.175, 3.102], [10.421, 4.438, 10.618], [9.085, 10.637, 4.709], [5.41, 3.962, 5.411], [3.216, 8.256, 3.804], [0.095, 8.16, 5.887], [7.822, 4.318, 8.587], [5.627, 9.661, 6.793], [10.736, 4.807, 6.443], [5.861, 2.43, 2.475], [3.927, 0.676, 4.694]]}}, "run_times": ["melt and quench on the learned potential PET-MAD-S 1.6, 6 runs (99 to 102 atoms): 3,774 to 10,628 s each on 4 vCPUs (AMD EPYC, Intel Xeon).", "r²SCAN+rVV10 relaxation in VASP, 6 runs (99 to 102 atoms): 328 to 1,064 s each on 16 vCPUs (AMD EPYC, Intel Xeon).", "r²SCAN response to a field in VASP, 4 runs (99 to 102 atoms): 1,152 to 1,745 s each on 16 vCPUs (AMD EPYC, Intel Xeon).", "r²SCAN response to a field in VASP (again, by damped steps, as the Born charges had missed their sum rule) (99 atoms): 4,601 s on 16 vCPUs (AMD EPYC).", "r²SCAN+rVV10 force constants in VASP, 4 runs (99 to 102 atoms): 563 to 818 s each on 16 vCPUs (AMD EPYC, Intel Xeon).", "r²SCAN+rVV10 elastic constants in VASP, 6 runs (99 to 102 atoms): 848 to 1,385 s each on 16 vCPUs (AMD EPYC, Intel Xeon).", "HSE06 levels in VASP, 4 runs (99 to 102 atoms): 171 to 322 s each on 16 vCPUs (Intel Xeon).", "r²SCAN optical spectrum in VASP, 4 runs (99 to 102 atoms): 732 to 1,123 s each on 16 vCPUs (AMD EPYC, Intel Xeon)."]}